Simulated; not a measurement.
{"formula": "SbTeSe4", "space_group": "P2/m", "property": "plasma frequency and Fermi velocity", "method": {"name": "r²SCAN+rVV10", "program": "The DFT code and BoltzTraP2 26.3.1", "known_error": "In our tests on 28 metals, its plasma frequencies missed the measured ones by 13% in the median and were mostly too high, most of all in the magnets Fe and FeSn, at 1.7 and 2.6 times the measured."}, "notes": ["BoltzTraP2 interpolated the bands from 365 irreducible k-points. The sums over the Fermi surface are at 300 K, without spin–orbit coupling. The plasma frequency is Drude's, unscreened. All electrons are taken to have one mean free path λ, which isn't calculated. Correlations that make electrons heavier are left out."], "values": {"plasma_frequency_eV": 2.62, "rms_fermi_velocity_1e5_m_per_s": 4.34, "resistivity_times_mean_free_path_1e-16_ohm_m2": 32.4, "lowest_plasma_frequency_eV": 2.45, "highest_plasma_frequency_eV": 2.79, "resistivity_times_mean_free_path_along_best_axis_1e-16_ohm_m2": 28.6, "resistivity_times_mean_free_path_along_worst_axis_1e-16_ohm_m2": 37.7}, "structure": {"cell": {"a": 6.763, "b": 3.866, "c": 6.637, "beta": 110.94}, "sites": [["Sb", "1a", 0, 0, 0], ["Te", "1e", 0.5, 0.5, 0], ["Se", "2m", 0.2365, 0, 0.7294], ["Se", "2n", 0.2613, 0.5, 0.2702]], "relaxed_in": "r²SCAN+rVV10", "starting_structure": "a calculated one from the Alexandria database"}, "ground_state": {"method": "r²SCAN+rVV10", "program": "dft", "energy_above_hull_meV_per_atom": 39, "magnetic_order": "none"}, "notes_on_the_results": {"notes": ["The plasma frequency is 2.79 eV at 18° from a, 2.60 along b and 2.45 at 18° from the normal to the ab plane, with a root mean square of 2.62.", "The resistivity times λ is 28.6 × 10⁻¹⁶ Ω m² at 23° from a, 32.3 along b and 37.7 at 23° from the normal to the ab plane, with a harmonic mean of 32.4."]}, "run_times": {"this_property": ["r²SCAN+rVV10 single point with band energies, 3 runs (6 atoms, 270 k-points): from 9 s (bands at 134 k-points) to 10 s (bands at 320 k-points) on 16 vCPUs (AMD EPYC), summing to 29 s.", "BoltzTraP2, band interpolation and Boltzmann transport, 2 runs (6 atoms, 2 bands): 3 s (134 irreducible k-points) and 3 s (365 irreducible k-points) on 4 vCPUs (AMD EPYC).", "Together these used 8.1 vCPU-minutes."]}}